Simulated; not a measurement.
{"formula": "Y2ZrPd9", "space_group": "P4/mmm", "property": "relaxed structure and formation energy", "method": {"name": "r²SCAN", "program": "dft", "known_error": "On alloys and other crystals with few anions or none in our tests, it missed measured formation enthalpies by 0.05 eV per atom and volumes by 1.5% on average. Its competing phases and elements may have used any of our builds. Put on one zero, their energies agreed within 0.13 meV per atom in nine of ten, but about one magnetic run in fifty ended in another state."}, "notes": ["A learned potential took the relaxation's first steps, and DFT finished it. No distortion of lower symmetry was looked for, except any that an order of spins or orbitals brings, so the crystal may be unstable against one.", "The hull is built from a list of measured and predicted phases of these elements, in the same method. Most of those were relaxed by a learned potential and then loosely by DFT, which in a few left the potential's cell as it was.", "In our tests the cohesive energies of 22 transition metals missed by 0.4 eV per atom on average, and a compound carries its elements' errors in proportion.", "The states at the Fermi level are averaged over about 0.1 eV.", "A label such as Pd1 counts that element's sites, in the structure's order.", "The formation energy is relative to hcp Y (ferromagnetic in r²SCAN, unlike the real metal; the moments lower that metal by about 40 meV per Y atom), ω-Zr (lower in r²SCAN than its usual form) and fcc Pd (ferromagnetic in r²SCAN, unlike the real metal; the moments lower that metal by about 10 meV per Pd atom).", "Our list of phases has no other structure of this formula, so none was compared."], "values": {"formation_energy_eV_per_atom": -0.882, "energy_above_hull_meV_per_atom": 0, "cohesive_energy_eV_per_atom": 5.12, "band_gap_eV": 0.0, "states_at_fermi_level_per_eV_per_atom": 0.24, "unenhanced_sommerfeld_coefficient_mJ_per_K2_per_mol_of_atoms": 0.57, "density_g_per_cm3": 10.14, "volume_Å3_per_atom": 16.75, "magnetic_order": "none", "dimensions_of_bonding": 3, "is_polar": false, "nearest_neighbours_Å": {"Pd–Pd": 2.8, "Zr–Pd": 2.8, "Y–Pd": 2.87}, "neighbours": {"Y": "12 Pd (4 at 2.87, 4 at 2.88 and 4 at 2.94 Å) [cuboctahedron]", "Zr": "12 Pd (8 at 2.80 and 4 at 2.87 Å) [cuboctahedron]", "Pd1": "8 Pd at 2.80 Å and 4 Zr at 2.87 Å [cuboctahedron]", "Pd2": "8 Pd (4 at 2.87 and 4 at 2.91 Å) and 4 Y at 2.88 Å [cuboctahedron]", "Pd3": "4 Y at 2.87 Å and 8 Pd at 2.91 Å [cuboctahedron]", "Pd4": "2 Zr at 2.80 Å, 8 Pd (2 at 2.80, 4 at 2.87 and 2 at 2.91 Å) and 2 Y at 2.94 Å [cuboctahedron]"}, "lowest_mixture_of_other_formulas": [{"formula": "Y4ZrPd15", "space_group": "P4/mmm", "share_of_atoms": 0.556, "formation_energy_eV_per_atom": -0.882, "structure_is_by_analogy": true}, {"formula": "YZrPd6", "space_group": "P4/mmm", "share_of_atoms": 0.444, "formation_energy_eV_per_atom": -0.882, "structure_is_from": "Alexandria"}], "energy_above_that_mixture_meV_per_atom": 0}, "structure": {"cell": {"a": 4.06, "c": 12.19}, "sites": [["Y", "2g", 0, 0, 0.3325], ["Zr", "1a", 0, 0, 0], ["Pd", "1c", 0.5, 0.5, 0], ["Pd", "2e", 0, 0.5, 0.5], ["Pd", "2h", 0.5, 0.5, 0.3293], ["Pd", "4i", 0, 0.5, 0.1586]], "relaxed_in": "r²SCAN", "before_relaxation": {"source": "a calculated one from the Alexandria database", "space_group": "P4/mmm", "cell": {"a": 4.093, "c": 12.336}, "sites": [["Y", "2g", 0, 0, 0.3314], ["Zr", "1a", 0, 0, 0], ["Pd", "1c", 0.5, 0.5, 0], ["Pd", "2e", 0, 0.5, 0.5], ["Pd", "2h", 0.5, 0.5, 0.329], ["Pd", "4i", 0, 0.5, 0.1586]]}}, "notes_on_the_results": {"notes": ["The relaxed crystal is itself among the listed phases, one from Alexandria.", "No lower state came from starting with parallel spins."]}, "run_times": {"relaxation_and_ground_state": ["The learned potential PET-MAD, first guess at the structure, which DFT may not use (12 atoms): 10 s on 4 vCPUs (AMD EPYC).", "r²SCAN single point, 5 runs (12 atoms): from 6 s (144 k-points, light settings) to 19 s (144 k-points, spin-polarised, light settings) on 4 vCPUs (AMD EPYC), summing to 74 s.", "r²SCAN relaxation, 2 runs (12 atoms): 12 s (243 k-points, 5 steps) and 13 s (432 k-points, 4 steps) on 16 vCPUs (AMD EPYC).", "r²SCAN single point with band energies (12 atoms, 256 k-points, bands at 130 k-points): 14 s on 16 vCPUs (AMD EPYC).", "Together these used 16 vCPU-minutes."]}}